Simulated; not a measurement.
{"formula": "Rb2Eu(CO3)2", "space_group": "R-3m", "property": "effective masses", "method": {"name": "r²SCAN without spin–orbit coupling or phonons, as the bare bands' conductivity masses, averaged over each edge's carriers at 300 K", "program": "The DFT code and BoltzTraP2 26.3.1", "known_error": "We have no test on magnets or on bands as narrow as its holes', whose masses depend strongly on the functional, and whose real carriers often hop as small polarons."}, "notes": ["A carrier's mass is the harmonic mean over directions.", "The distance to the next band is the least at one k-point, among the states within 0.1 eV of the edge.", "A density-of-states mass is that of one band with both spins which would hold as many carriers.", "Spin–orbit coupling on its heavy atoms can change the masses markedly.", "The moments are held in their order, which a real crystal may have lost at 300 K. Another order, even of nearly the same energy, can halve or double a heavy mass.", "Values are capped at 50 mₑ. A heavier mass is only rough, and the interpolation's noise can make it far too light.", "r²SCAN puts europium's filled 4f states too high, so the holes here may be theirs where a real crystal's aren't.", "Coordinates of k are in the reciprocal axes of the conventional cell.", "The remaining notes are on the crystal's structure and ground state.", "r²SCAN can make the volume of a compound of divalent Eu 5% too small.", "r²SCAN puts europium's filled 4f states too high, so the real gap may be much wider than r²SCAN's.", "r²SCAN can choose the wrong magnetic order, or give one to a crystal that really has none."], "caution": "Some of these results are doubtful; see the notes after them.", "values": {"electron_mass_mₑ": 0.71, "electron_masses_by_direction_mₑ": {"in the ab plane": 0.59, "along c": 1.2}, "electron_density_of_states_mass_mₑ": 0.45, "effective_density_of_conduction_states_at_300_K_per_cm3": 7.5e+18, "conduction_bottom_at": "Γ", "distance_to_the_next_conduction_band_of_its_spin_eV": 0.65, "distance_to_the_conduction_bottom_of_the_other_spin_eV": 0.22, "hole_mass_mₑ": "over 50", "hole_masses_by_direction_mₑ": {"in the ab plane": 44, "along c": "over 50"}, "hole_density_of_states_mass_mₑ": 37, "effective_density_of_valence_states_at_300_K_per_cm3": 5.7e+21, "valence_top_at": "near k = (0.36, 0.28, 0.5)", "distance_to_the_next_valence_band_of_its_spin_eV": 0.0, "distance_to_the_valence_top_of_the_other_spin_eV": "over 3"}, "structure": {"cell": {"a": 5.604, "c": 19.13}, "sites": [["Rb", "6c", 0, 0, 0.2081], ["Eu", "3a", 0, 0, 0], ["C", "6c", 0, 0, 0.4126], ["O", "18h", 0.133, 0.867, 0.5872]], "relaxed_in": "r²SCAN", "starting_structure": "a calculated one, made by putting other elements into a structure from the Materials Project or the Crystallography Open Database and relaxing it with the learned potential PET-OMat"}, "ground_state": {"method": "r²SCAN", "program": "dft", "energy_above_hull_meV_per_atom": 4, "magnetic_order": "ferromagnetic", "kind_of_order_is_decided_in_this_method": false}, "notes_on_the_results": {"notes": ["The valence band comes within 0.02 eV of its top at Γ too.", "Holes, whose edge lies at a point near k = (0.36, 0.28, 0.5): 43.7 mₑ in the ab plane and 640 along c, with a harmonic mean of 63. Their band comes within 0.02 eV of that edge at Γ, where the gap counts as direct. Their density-of-states mass, that of one band with both spins which would hold as many carriers as all their valleys do, is 37.2 mₑ. At the edge's own wavevector, the next band of its spin lies 0.06 eV lower. Among the states within 0.1 eV of the edge, that vertical distance falls to zero. The other spin's edge lies about 3.97 eV lower.", "The gap of these bands, 0.68 eV, is well under HSE06's, 2.77, so their edges may be other states than the real ones, or have other shapes.", "The remaining notes are on the crystal's structure and ground state.", "The magnetic order is undecided, since the lowest states are too close to rank with confidence.", "The gap depends on the order: in r²SCAN and on the same k-points, another state, with opposed spins and no net moment, has a gap that is 0.07 eV wider."]}, "run_times": {"this_property": ["r²SCAN single point with band energies, 5 runs (11 atoms, 242 k-points, spin-polarised): from 10 s (bands at 64 k-points) to 23 s (bands at 159 k-points) on 16 vCPUs, summing to 84 s.", "r²SCAN single point with band energies (11 atoms, 242 k-points, bands at 1 k-point, spin-polarised): 26 s on 4 vCPUs (Intel Xeon).", "BoltzTraP2, band interpolation and Boltzmann transport (11 atoms, 9 bands, 235 irreducible k-points): 7 s on 4 vCPUs (AMD EPYC).", "Together these used 25 vCPU-minutes."]}}